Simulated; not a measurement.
{"formula": "RbDySnCl6", "space_group": "P312", "property": "effective masses", "method": {"name": "r²SCAN+rVV10 without spin–orbit coupling or phonons, as the bare bands' conductivity masses, averaged over each edge's carriers at 300 K", "program": "Our DFT code and BoltzTraP2 26.3.1"}, "notes": ["A carrier's mass is the harmonic mean over directions.", "The distance to the next band is the least at one k-point, among the states within 0.1 eV of the edge.", "Spin–orbit coupling on its heavy atoms can change the masses markedly.", "Real 4f levels, which are left out, can lie within the gap, and then take the place of a band edge.", "Coordinates of k are in the reciprocal axes of the conventional cell.", "The remaining notes are on the crystal's structure and ground state.", "Dy is calculated as trivalent, with its 4f electrons held in the core, so their moment and levels are left out. Its PAW file is pslibrary's, regenerated with an added f projector that was set by agreement with VASP.", "The gap in r²SCAN+rVV10 is usually too narrow, but the 4f levels that are left out, above all Pr's and Tb's, can really lie inside a wide gap, and make the real one narrower still.", "With spin–orbit coupling a gap in r²SCAN+rVV10 is usually too narrow, so it needn't be nearer the real one than the gap without.", "The ground state's values with spin–orbit coupling are our DFT code's without it, plus the changes that VASP finds in r²SCAN, since our DFT code can't add it with our PAW files that hold 4f electrons in the core."], "caution": "Some of these results are doubtful; see the notes after them.", "values": {"electron_mass_mₑ": 2.7, "electron_masses_by_direction_mₑ": {"in the ab plane": 2.5, "along c": 3.0}, "electron_density_of_states_mass_mₑ": 2.8, "effective_density_of_conduction_states_at_300_K_per_cm3": 1.2e+20, "conduction_bottom_at": "A", "distance_to_the_next_conduction_band_eV": 0.08, "hole_mass_mₑ": 7.2, "hole_masses_by_direction_mₑ": {"in the ab plane": 6.6, "along c": 8.8}, "hole_density_of_states_mass_mₑ": 7.6, "effective_density_of_valence_states_at_300_K_per_cm3": 5.3e+20, "valence_top_at": "near k = (0.67, −0.33, 0.24)", "distance_to_the_next_valence_band_eV": 1.46}, "structure": {"cell": {"a": 7.211, "c": 6.633}, "sites": [["Rb", "1a", 0, 0, 0], ["Dy", "1d", "1/3", "2/3", 0.5], ["Sn", "1f", "2/3", "1/3", 0.5], ["Cl", "6l", 0.0202, 0.3833, 0.2711]], "relaxed_in": "r²SCAN+rVV10", "starting_structure": "a calculated one from the Alexandria database"}, "ground_state": {"method": "r²SCAN+rVV10", "program": "our DFT code", "energy_above_hull_meV_per_atom": 56, "magnetic_order_without_4f_moments": "none"}, "notes_on_the_results": {"notes": ["The remaining notes are on the crystal's structure and ground state.", "The ground state's band edges weren't searched for again with spin–orbit coupling, so its gap with that may be too wide."], "on_the_method": {"known_error": "We have no test on bands as narrow as its holes', whose masses depend strongly on the functional, and whose real carriers often hop as small polarons."}}, "run_times": {"this_property": ["Our DFT code, r²SCAN+rVV10 single point with band energies, 2 runs (9 atoms, 4×4×4 k-mesh): 11 s (bands at 1 k-point) and 18 s (bands at 37 k-points) on 4 vCPUs (Intel Xeon).", "Our DFT code, r²SCAN+rVV10 single point with band energies, 3 runs (9 atoms, 4×4×4 k-mesh): from 11 s to 43 s (both of those: bands at 320 k-points) on 16 vCPUs, summing to 66 s.", "BoltzTraP2, band interpolation and Boltzmann transport (9 atoms, 5 bands, 145 irreducible k-points): 4 s on 4 vCPUs (Intel Xeon).", "Together these used 20 vCPU-minutes."]}}